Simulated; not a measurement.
{"formula": "BaCo2P2", "space_group": "I4/mmm", "property": "magnetocrystalline anisotropy and orbital moments", "method": {"name": "r²SCAN with spin–orbit coupling, in the projected form, by second variation, summed by tetrahedra", "program": "dft", "known_error": "On 20 ferromagnetic metals in our tests, given their measured structures and orders, it had the measured easy direction for 16 and the anisotropy constant within a factor of two for 10, but another order can reverse its sign. r²SCAN has no unique form for spins that can tilt. On 60 random magnets with small cells, in the DFT code but with smearing, older PAW data and coarser k-meshes, the spin–orbit part in its multicollinear form, which we trust less, differed from the projected form's by a median of 21%, and had the other sign for 6. In the projected form, second variation came within 10% of self-consistent runs for 56 of the 58 of those that had both."}, "notes": ["The anisotropy is for 0 K, and includes the dipolar energy. We haven't tested the orbital moments against measurements.", "The remaining notes are on the crystal's structure and ground state.", "r²SCAN can give a metal moments that are too large, or that the real one lacks, and can choose the wrong order."], "caution": "The crystal's structure or ground state is in some doubt; see the notes after the results.", "structure": {"cell": {"a": 3.807, "c": 12.325}, "sites": [["Ba", "2a", 0, 0, 0], ["Co", "4d", 0, 0.5, 0.25], ["P", "4e", 0, 0, 0.3387]], "relaxed_in": "r²SCAN", "starting_structure": "a calculated one, made by putting other elements into a structure from the Materials Project or the Crystallography Open Database and relaxing it with the learned potential PET-OMat"}, "values": {"anisotropy_constant_MJ_per_m3": -0.31, "anisotropy_energy_meV_per_magnetic_atom": -0.088, "easy_plane_at_right_angles_to": "c", "direction_is_clear_of_the_k_point_error": true, "spin_magnetisation_T": 0.13, "orbital_moments_μB": {"spins along c": {"Co": 0.007}, "spins along a": {"Co": 0.009}}}, "ground_state": {"method": "r²SCAN", "program": "dft", "energy_above_hull_meV_per_atom": 0, "magnetic_order": "ferromagnetic", "kind_of_order_is_decided_in_this_method": false}, "notes_on_the_results": {"notes": ["Spin–orbit coupling is added to the collinear state by second variation. In r²SCAN the spin moments within atomic spheres are Co 0.55 μB.", "The spins lie in the plane at right angles to c. Along c they cost 0.088 meV per magnetic atom more, so K = −0.315 MJ/m³, to within about 0.018 from the k-points and how they are summed.", "In meV per magnetic atom, the energy along a less that along c is made of −0.075 from spin–orbit coupling in second variation with smearing, −0.010 from removing the smearing and −0.003 from the dipolar fields between the atoms (without a sample's shape). Half the change in each element's spin–orbit energy is Ba −0.005, Co −0.069, P +0.002. That splits what two elements cause together equally between them, and would add up to the first part if second order were exact.", "Orbital moments are means over a site's atoms, projected on orthogonalised (Löwdin) atomic orbitals, in second variation, and positive where parallel to the atom's spin.", "The anisotropy field 2|K|/M would be 5.9 T, but no field, magnetic hardness or energy product is given as a value where μ₀M is under 0.2 T.", "The dipolar part is summed over the spin density of the run without spin–orbit coupling. It leaves out each atom's field on itself, taking an atom to be all the points that lie nearest to it.", "In its projected form, r²SCAN sees the spin density only along the direction that is being tested, so a tilt of the spins away from that direction has no exchange field.", "The finest k-mesh has 4,096 points. The directions' energies are summed on it by tetrahedra, which have no smearing but converge more slowly with the k-mesh. The density, the spin and orbital moments and the elements' shares have a Gaussian smearing of 0.1 eV. The PAW data and the cutoff, of 561 eV, are the defaults of the DFT code.", "The remaining notes are on the crystal's structure and ground state.", "The magnetic order is undecided, since the lowest states are too close to rank with confidence."]}, "run_times": {"this_property": ["r²SCAN single point (5 atoms, 512 k-points, spin-polarised): 14 s on 4 vCPUs (Intel Xeon).", "NumPy and SciPy, dipolar sum over the spin density: 3 s on 4 vCPUs (Intel Xeon).", "r²SCAN single point with force-theorem magnetic anisotropy, continued from the converged state, 2 runs (5 atoms, 512 k-points, spin-polarised): 33 s and 78 s (4,096-point k-mesh for the non-self-consistent bands) on 4 vCPUs (Intel Xeon).", "Together these used 8.5 vCPU-minutes."]}}